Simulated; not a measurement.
{"formula": "AuSbO4", "space_group": "C2/c", "property": "relaxed structure and formation energy", "method": {"name": "r²SCAN", "program": "dft", "known_error": "On oxides and halides in our tests, it missed measured formation enthalpies by 0.07 eV per atom and volumes by 1% on average. Its competing phases and elements may have used any of our builds. Put on one zero, their energies agreed within 0.13 meV per atom in nine of ten, but about one magnetic run in fifty ended in another state."}, "notes": ["A learned potential took the relaxation's first steps, and DFT finished it. No distortion of lower symmetry was looked for, except any that an order of spins or orbitals brings, so the crystal may be unstable against one.", "The values with spin–orbit coupling rest on a further run, with no atom moved. All the others leave it out.", "The hull is built from a list of measured and predicted phases of these elements, in the same method. Most of those were relaxed by a learned potential and then loosely by DFT, which in a few left the potential's cell as it was.", "In our tests the cohesive energies of 22 transition metals missed by 0.4 eV per atom on average, and a compound carries its elements' errors in proportion.", "A label such as O1 counts that element's sites, in the structure's order.", "The formation energy is relative to fcc Au, rhombohedral Sb and O₂ molecules.", "In our tests on compounds of Rh, Ir, Pd, Pt or Au with oxygen or a halogen, the gap in r²SCAN was typically 30 to 50% narrower than HSE06's, which may itself be too wide."], "values": {"formation_energy_eV_per_atom": -0.797, "energy_above_hull_meV_per_atom": 88, "cohesive_energy_eV_per_atom": 3.69, "band_gap_eV": 2.43, "gap_is_direct": false, "least_direct_gap_eV": 2.53, "density_g_per_cm3": 6.39, "volume_Å3_per_atom": 16.58, "magnetic_order": "none", "formation_energy_with_spin_orbit_eV_per_atom": -0.805, "band_gap_with_spin_orbit_eV": 2.4, "least_direct_gap_with_spin_orbit_eV": 2.51, "dimensions_of_bonding": 3, "is_polar": false, "nearest_neighbours_Å": {"Sb–O": 1.92, "Au–O": 1.99}, "neighbours": {"Au": "6 O (2 at 1.99, 2 at 2.01 and 2 at 2.87 Å) [AuO₄ square, angles 80 to 100°]", "Sb": "6 O (2 at 1.92, 2 at 2.03 and 2 at 2.18 Å)", "O1": "1 Au at 2.01 Å and 2 Sb at 2.03 and 2.18 Å", "O2": "1 Sb at 1.92 Å and 2 Au at 1.99 and 2.87 Å"}, "shortest_distances_of_other_pairs_Å": {"Au–Sb": 3.11, "Sb–Sb": 3.26}, "lowest_mixture_of_other_formulas": [{"formula": "Sb2O5", "space_group": "C2/c", "share_of_atoms": 0.583, "formation_energy_eV_per_atom": -1.415}, {"formula": "Au2O3", "space_group": "Fdd2", "share_of_atoms": 0.417, "formation_energy_eV_per_atom": -0.144, "structure_is_from": "the Materials Project"}], "energy_above_that_mixture_meV_per_atom": 88}, "structure": {"cell": {"a": 8.678, "b": 7.052, "c": 6.515, "beta": 93.8}, "sites": [["Au", "4c", 0.25, 0.25, 0], ["Sb", "4e", 0, 0.5138, 0.25], ["O", "8f", 0.0272, 0.3163, 0.0291], ["O", "8f", 0.2172, 0.4324, 0.7689]], "relaxed_in": "r²SCAN", "before_relaxation": {"source": "a guess, made by putting other elements into another crystal's structure, and relaxing or resizing it with learned potentials", "space_group": "C2/c", "cell": {"a": 8.809, "b": 6.749, "c": 6.586, "beta": 91.69}, "sites": [["Au", "4c", 0.25, 0.25, 0], ["Sb", "4e", 0, 0.5192, 0.25], ["O", "8f", 0.0282, 0.3097, 0.0334], ["O", "8f", 0.2131, 0.4196, 0.7567]]}}, "notes_on_the_results": {"notes": ["Through its 6 O, Au shares edges with 4 Sb, and corners with 4 Au (Au–O–Au 162°). Through its 6 O, Sb shares edges with 4 Au and 2 Sb.", "Another structure of this formula, one from Alexandria in space group Cmmm, lies 45 meV per atom below the crystal. That structure has a formation energy of −0.842 eV per atom and 14.2 Å³ per atom, and is listed with 6 atoms in its primitive cell. On its own mesh of k-points, that structure's gap is 1.4 eV in r²SCAN.", "No moments survive from a start with parallel spins.", "The band gap is indirect, from the zone-boundary point k = (1, 0, 0) to a point near k = (0.59, 0, −0.49). The least direct gap lies at the zone-boundary point k = (0.5, 0.5, −0.5). Here k is in the reciprocal axes of the conventional cell."]}, "run_times": {"relaxation_and_ground_state": ["The learned potential PET-MAD, first guess at the structure, which DFT may not use (12 atoms): 9 s on 4 vCPUs (AMD EPYC).", "r²SCAN single point, 3 runs (12 atoms): from 9 s (32 k-points) to 24 s (192 k-points) on 4 vCPUs (Intel Xeon), summing to 51 s.", "r²SCAN relaxation (12 atoms, 48 k-points, 8 steps): 22 s on 4 vCPUs (Intel Xeon).", "r²SCAN single point with band energies (12 atoms, 48 k-points, bands at 100 k-points): 5 s on 16 vCPUs (AMD EPYC).", "r²SCAN single point with band energies (12 atoms, 48 k-points, bands at 38 k-points): 17 s on 4 vCPUs (Intel Xeon).", "r²SCAN+SOC single point with band energies (12 atoms, 32 k-points, bands at 13 k-points): 13 s on 16 vCPUs (Intel Xeon).", "Together these used 11 vCPU-minutes."]}}